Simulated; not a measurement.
{"formula": "ZnBe2S3", "space_group": "Fdd2", "property": "Bader charges", "method": {"name": "r²SCAN, with Bader's analysis of the density", "program": "our DFT code", "known_error": "In our tests on over 100 crystals, our DFT code's and VASP's mean charges of an element differed by 0.01 e in the median, and by about 0.3 e at most, in perchlorates, where our DFT code's match a calculation with all the electrons."}, "notes": ["Sites are numbered by element in the order of the structure's list, and are given only where an element's atoms differ by 0.05 e or more.", "A Bader charge is not an oxidation state: in a salt it's usually smaller, and in an alloy it also counts how the atoms share the space.", "Our own script averages the atoms' charges, and gives any maximum of the density on a bond between two like atoms of a non-metal or metalloid to those atoms.", "The remaining notes are on the crystal's structure and ground state.", "The gap in r²SCAN is typically 20 to 30% too narrow, by our tests."], "structure": {"cell": {"a": 7.147, "b": 21.422, "c": 10.031}, "sites": [["Zn", "16b", 0.0016, 0.1696, 0], ["Be", "8a", 0, 0, 0.0005], ["Be", "8a", 0, 0, 0.4999], ["Be", "16b", 0.0009, 0.1655, 0.4991], ["S", "16b", 0.0018, 0.2576, 0.1332], ["S", "16b", 0.0161, 0.4212, 0.6233], ["S", "16b", 0.0162, 0.0825, 0.6174]], "relaxed_in": "r²SCAN", "starting_structure": "a calculated one from the Alexandria database"}, "values": {"mean_charges_e": {"Zn": 0.95, "Be": 1.68, "S": -1.43}, "charges_of_unlike_sites_e": {"S1": -1.49, "S2": -1.32, "S3": -1.49}, "mean_basin_volumes_Å3": {"Zn": 12.5, "Be": 2.0, "S": 26.5}}, "ground_state": {"method": "r²SCAN", "program": "our DFT code", "energy_above_hull_meV_per_atom": 19, "magnetic_order": "none"}, "run_times": {"this_property": ["Our DFT code, r²SCAN single point with Bader charges (24 atoms, 96 k-points): 29 s on 4 vCPUs (AMD EPYC)."]}}